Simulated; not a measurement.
{"formula": "Mn2CrAl", "space_group": "Fm-3m", "property": "orbital make-up of the electronic states", "method": {"name": "r²SCAN, with Löwdin's projections of the states", "program": "our DFT code", "known_error": "In our tests on 61 crystals, our DFT code and VASP agreed within 0.05 eV on a centre and 1 point on a share nine times in ten, but another choice of orbitals often changes a share by 10 to 60% of itself, and typically moves a centre by 0.1 eV, or by 0.3 for an early metal's d and 0.7 for a metal's p."}, "notes": ["Our DFT code projects the states on free atoms' orbitals, made orthogonal by Löwdin's method, and our own script averages over energy, so counts and shares are approximate.", "A shell's centre is the mean energy of the middle 80% of its filled states, over all its element's atoms, and its marks are the means around their 10% and 90% points. Its count includes its share of the bonds, so a formally empty shell has one too.", "Energies are from the Fermi level, and states are counted down to −12 eV, or −17 for Cr 3d and Al 3p. A shell may have gaps between its marks, so its centre is a mean and needn't be a level. Weight in a distant band can pull a mark far out, and the centre too.", "Densities of states are of both spins, and are converged to about 5%, except beside narrow peaks and in dips. Those at the Fermi level are averaged over about 0.1 eV, so beside a steep edge they take in its tail.", "The rest of the states lies in shells that aren't named, such as most elements' outer s, or in no orbital, as between the atoms. Most metals' empty p shells aren't projected on, so their neighbours' counts and shares take in part of that weight.", "The remaining notes are on the crystal's structure and ground state.", "r²SCAN can give a metal moments that are too large, or that the real one lacks, and can choose the wrong order.", "r²SCAN's large moments on Mn made several metals' volumes over 5% too large in our tests."], "structure": {"cell": {"a": 6.139}, "sites": [["Mn", "8c", 0.25, 0.25, 0.25], ["Cr", "4a", 0, 0, 0], ["Al", "4b", 0.5, 0.5, 0.5]], "relaxed_in": "r²SCAN", "starting_structure": "a calculated one from the Materials Project"}, "values": {"filled_shells": {"Mn 3d": {"electrons_per_atom": 5.6, "centre_eV": -3.47, "lower_mark_eV": -4.8, "upper_mark_eV": -1.7}, "Cr 3d": {"electrons_per_atom": 5.0, "centre_eV": -2.71, "lower_mark_eV": -4.3, "upper_mark_eV": -1.0}, "Al 3p": {"electrons_per_atom": 2.9, "centre_eV": -3.44, "lower_mark_eV": -6.0, "upper_mark_eV": -1.0}}, "states_at_the_fermi_level_per_eV_per_atom": 0.7, "mean_states_per_eV_per_atom_in_ranges_from_the_fermi_level": {"−1.5 to 0 eV": 0.46, "−0.3 to 0 eV": 0.47, "0 to 0.3 eV": 0.74, "0 to 1.5 eV": 1.0}, "shares_at_the_fermi_level_percent": {"Cr 3d": 39, "Mn 3d": 35, "Al 3p": 11, "the rest": 15}, "states_at_the_fermi_level_per_eV_per_atom_of_its_element": {"Mn 3d": 0.49, "Cr 3d": 1.09, "Al 3p": 0.32}}, "ground_state": {"method": "r²SCAN", "program": "our DFT code", "energy_above_hull_meV_per_atom": 0, "magnetic_order": "ferrimagnetic"}, "notes_on_the_results": {"notes": ["Within 1.5 eV of the Fermi level the density of states, per eV and atom and averaged over about 0.1 eV, is highest (1.59) at +0.55 eV. It stays above half of that from +0.38 to +0.93 eV. Within 1.5 eV of the Fermi level it is lowest (0.21) at −0.50 eV."]}, "run_times": {"this_property": ["Our DFT code, r²SCAN single point with density of states (4 atoms, 10×10×10 k-mesh, 19×19×19 k-mesh for the density of states, spin-polarised): 35 s on 4 vCPUs (Intel Xeon)."]}}